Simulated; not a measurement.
{"material": "amorphous SiO₂/largely crystalline HfO₂ with an oxide layer of 50% Pa and 50% Ti, at 3.6×10¹⁴ cations/cm²", "family": "thinner and thicker dipole layers between amorphous silica and largely crystalline hafnia", "design": {"dopant": "Pa", "codopant": "Ti", "share": 50, "cations": 4}, "added_cations_1e14_per_cm2": {"Pa": 1.81, "Ti": 1.81}, "method": "Learned potentials made this structure. NEP89 quenched the two films, and PET-MAD relaxed them, and then, with every mass set to 25 u, melted the middle of the stack at 5000 K, held it at 3200 K for 4.5 ps, cooled it to 1400 K in 9 ps and then to 100 K, and relaxed it. r²SCAN at 500 eV (PAW, Γ point, dipole correction) then relaxed it for up to 12 steps, towards 0.12 eV/Å. Atoms tagged 0 stayed where the potentials put them, and those tagged 2 moved as one body. The undoped stacks' and crystalline oxides' values were calculated beforehand in the DFT code, with the same PAW files. A threshold shift is the vacuum step of a blank, which is the same stack with a layer of HfO₂, less this stack's. The blank's layer has as many cations as this one. What HSE06 adds to the blank is taken from a blank with eight. No cell was tested for whether bonds still join the silica to the hafnia.", "check_against_measurements": "At this dose the method failed its check. With La, Al and Y, mean shifts from the blank were 0.165 V off, where predicting no shift gives 0.166, though the three came out in the measured order. From the stack with no layer, which wasn't the check's zero, they were 0.05 V off. The measured values were interpolated or scaled from other doses, and the other elements and quantities are unchecked at this one. No measured shift was compared for Pa. Measured with Ti alone, in other stacks: about +0.25 V for 1 nm of its oxide (Maeng et al., Applied Physics Letters 96, 082905, 2010).", "limits": "There is no silicon channel, gate metal or fixed charge, and the layer was put at the interface by hand. The potentials have no explicit long-range electrostatics. PET-MAD's energies favour large dipoles more than r²SCAN's do, so it probably exaggerates differences between layers. The slab's free faces can set its gap. The melt's height is fixed by an assumed volume for each oxide, which the added thickness mostly repeats.", "note": "This is one small glass. Its step scatters from glass to glass by 0.6 to 1.2 V, depending on the layer, so only the mean of many is a prediction. A state's shares are as the DFT code divides it among the atoms, and another division would give other shares.", "zero_of_the_shifts": "The blank only adds HfO₂ to HfO₂, which should shift nothing, yet its vacuum step lies 0.21 ± 0.05 V from that of the stack with no layer, for an unknown cause. So the zero of these shifts is unsure by about that much, and those from the blank were mostly more negative than the measured ones. This layer's mean shift is negative from the blank and positive from the stack with no layer, so the calculation doesn't show which way it moves a threshold.", "threshold_shift_of_all_cells_V": {"mean": -0.113, "standard_error": 0.058, "cells": 128, "mean_from_the_stack_with_no_layer": 0.1}, "r2SCAN": {"vacuum_step_hafnia_less_silica_eV": -1.384, "slab_gap_eV": 3.028, "highest_filled_state_shares": {"Si": 0.0, "O": 0.95, "Hf": 0.05, "Ti": 0.0, "Pa": 0.0}, "lowest_empty_state_shares": {"Si": 0.0, "O": 0.09, "Hf": 0.01, "Ti": 0.01, "Pa": 0.89}, "threshold_shift_V": 0.317, "largest_force_left_eV_per_angstrom": 0.179, "dopants": {"Pa": {"effective_coordination_number": 5.66, "oxygen_bond_angstrom": 2.174, "share_of_its_oxygens_on_Si": 0.62, "share_of_its_oxygens_on_Hf": 0.54}, "Ti": {"effective_coordination_number": 4.65, "oxygen_bond_angstrom": 1.873, "share_of_its_oxygens_on_Si": 0.8, "share_of_its_oxygens_on_Hf": 0.5}}, "Si_O_Si_bridges": 37, "oxygens_on_one_Si": 22, "O_O_bonds": 0}, "structure_from_the_learned_potentials": {"cell_angstrom": [10.5, 10.5, 28.0], "elements": "Si Si Si O O Si O Si O O O O O Si O Si O Si O O O Si O O Si O O O O O Si Si Si O Si Si O Si O O O O Si O Si O O O O O Si Si O O O Si Si O O O Si O O Si O O O O O O O O Hf O O O Hf O O O O O O O O O O O Hf Hf O O O O Hf O Hf Hf Hf Hf Hf O O O O Hf O Hf O Hf Hf O O O O Hf O O Hf O Hf Hf Hf O O Hf Hf O Hf Hf O O O O Hf O O O O O O O O O Ti O O O Ti O O O Pa Pa O O O", "tags": "1000001001111010101000100000111111001100000110100011111111101111011010001222122122122221111112211121212112121222112111222112211122122121112212211111111111111", "positions_angstrom": [[3.247, 4.77, 11.052], [4.351, 6.326, 8.855], [2.448, 8.462, 8.006], [2.838, 4.144, 6.166], [7.627, 9.33, 5.308], [5.653, 1.527, 7.755], [5.092, 0.806, 9.066], [7.677, 0.293, 6.002], [6.146, 0.677, 6.436], [5.904, 4.827, 14.064], [7.364, 7.497, 12.12], [3.786, 6.147, 10.37], [2.768, 5.701, 15.702], [7.079, 5.138, 6.108], [6.625, 10.019, 13.296], [1.261, 4.443, 6.416], [1.917, 4.166, 10.38], [0.442, 7.311, 6.356], [4.92, 9.486, 10.929], [1.574, 8.473, 6.622], [0.241, 3.421, 5.614], [9.214, 2.897, 5.931], [10.447, 3.549, 12.971], [8.537, 1.519, 5.272], [8.112, 7.9, 5.938], [5.745, 7.101, 8.696], [7.882, 7.853, 7.559], [10.353, 6.924, 7.807], [9.89, 3.776, 10.243], [0.423, 0.604, 10.966], [0.078, 7.597, 9.305], [9.555, 10.267, 10.666], [7.645, 6.104, 11.39], [0.326, 6.194, 10.099], [7.291, 6.694, 8.548], [4.309, 4.074, 6.844], [5.532, 1.342, 11.91], [5.262, 10.286, 12.332], [3.362, 9.729, 8.354], [4.557, 2.524, 7.157], [8.149, 4.062, 5.547], [8.451, 0.153, 7.42], [8.473, 1.536, 8.289], [9.645, 8.806, 9.871], [4.056, 10.307, 9.747], [7.405, 5.312, 7.7], [1.499, 8.368, 9.298], [3.285, 7.091, 7.92], [7.002, 2.208, 8.358], [9.685, 7.836, 5.504], [1.395, 6.542, 15.604], [9.375, 3.92, 11.77], [8.107, 6.526, 9.886], [4.308, 3.576, 11.064], [8.96, 5.45, 12.087], [4.095, 1.494, 17.718], [1.78, 0.45, 11.814], [8.811, 0.912, 9.758], [3.077, 6.759, 18.118], [4.376, 4.826, 8.279], [2.723, 1.852, 14.332], [6.497, 5.003, 11.362], [2.091, 0.683, 15.254], [0.616, 4.669, 9.591], [0.984, 4.418, 8.035], [2.91, 0.439, 10.665], [2.204, 1.715, 12.78], [9.368, 2.627, 7.529], [4.67, 0.246, 16.827], [7.318, 6.586, 5.374], [1.026, 5.926, 5.778], [5.529, 4.662, 5.919], [1.074, 2.716, 18.602], [3.802, 6.408, 20.906], [6.289, 1.162, 22.665], [3.802, 9.907, 20.908], [6.489, 3.025, 18.602], [6.332, 6.408, 20.708], [1.084, 6.404, 20.729], [5.168, 4.813, 19.052], [6.288, 4.659, 22.662], [3.49, 1.154, 22.726], [5.012, 1.178, 19.062], [8.729, 8.156, 22.728], [1.044, 4.654, 22.685], [6.289, 8.164, 22.658], [9.059, 2.901, 20.914], [7.817, 2.919, 16.998], [6.336, 9.981, 18.365], [5.688, 0.529, 15.005], [5.372, 8.192, 18.978], [10.376, 4.625, 19.039], [4.305, 10.186, 13.631], [6.331, 9.915, 20.704], [2.341, 6.405, 22.309], [10.022, 9.911, 16.876], [1.343, 6.202, 18.737], [6.977, 5.98, 15.271], [10.176, 1.153, 21.208], [8.999, 1.165, 17.308], [7.582, 9.906, 22.293], [6.844, 2.101, 14.417], [1.086, 9.906, 20.728], [7.676, 4.685, 18.785], [5.68, 6.036, 16.82], [2.341, 2.904, 22.308], [8.934, 9.872, 12.106], [10.174, 4.653, 21.211], [7.514, 1.141, 18.772], [7.582, 6.406, 22.295], [2.341, 9.905, 22.309], [9.058, 9.904, 20.912], [7.008, 7.774, 14.69], [0.665, 5.945, 14.285], [6.334, 2.904, 20.706], [9.113, 4.533, 17.333], [2.309, 4.348, 18.348], [2.002, 3.24, 14.839], [7.582, 2.902, 22.294], [3.489, 8.155, 22.725], [4.92, 4.658, 21.189], [3.871, 5.127, 17.336], [6.603, 6.584, 18.602], [1.086, 2.899, 20.726], [3.804, 2.906, 20.91], [9.472, 8.073, 17.344], [8.685, 2.805, 14.34], [8.615, 4.624, 15.222], [4.919, 8.159, 21.187], [4.921, 1.157, 21.188], [1.494, 9.71, 12.825], [1.045, 8.156, 22.686], [8.728, 4.652, 22.726], [10.493, 7.811, 18.963], [10.175, 8.155, 21.211], [7.8, 8.478, 18.383], [10.186, 1.292, 19.015], [9.531, 1.209, 15.074], [1.045, 1.157, 22.686], [8.731, 1.152, 22.727], [8.199, 6.424, 17.034], [9.059, 6.405, 20.916], [3.488, 4.657, 22.724], [7.169, 0.004, 16.491], [1.478, 4.468, 13.654], [1.43, 8.141, 15.679], [2.543, 1.549, 17.991], [4.319, 2.099, 14.504], [7.955, 8.711, 13.294], [10.341, 2.893, 17.007], [2.848, 5.024, 12.617], [4.781, 2.945, 17.299], [5.7, 3.31, 12.626], [0.497, 9.896, 14.736], [0.314, 6.19, 16.87], [8.174, 2.951, 12.321], [9.436, 8.544, 14.486]]}, "structure_after_r2SCAN": {"cell_angstrom": [10.5, 10.5, 28.0], "elements": "Si Si Si O O Si O Si O O O O O Si O Si O Si O O O Si O O Si O O O O O Si Si Si O Si Si O Si O O O O Si O Si O O O O O Si Si O O O Si Si O O O Si O O Si O O O O O O O O Hf O O O Hf O O O O O O O O O O O Hf Hf O O O O Hf O Hf Hf Hf Hf Hf O O O O Hf O Hf O Hf Hf O O O O Hf O O Hf O Hf Hf Hf O O Hf Hf O Hf Hf O O O O Hf O O O O O O O O O Ti O O O Ti O O O Pa Pa O O O", "tags": "1000001001111010101000100000111111001100000110100011111111101111011010001222122122122221111112211121212112121222112111222112211122122121112212211111111111111", "positions_angstrom": [[3.177, 5.0, 11.157], [4.351, 6.326, 8.855], [2.448, 8.462, 8.006], [2.838, 4.144, 6.166], [7.627, 9.33, 5.308], [5.653, 1.527, 7.755], [5.078, 0.815, 9.047], [7.677, 0.293, 6.002], [6.146, 0.677, 6.436], [5.737, 4.946, 13.956], [7.466, 7.443, 12.254], [3.877, 6.245, 10.396], [2.324, 5.852, 15.478], [7.079, 5.138, 6.108], [6.769, 10.175, 13.116], [1.261, 4.443, 6.416], [2.092, 4.25, 10.257], [0.442, 7.311, 6.356], [5.064, 9.474, 10.836], [1.574, 8.473, 6.622], [0.241, 3.421, 5.614], [9.214, 2.897, 5.931], [10.511, 3.736, 13.189], [8.537, 1.519, 5.272], [8.112, 7.9, 5.938], [5.745, 7.101, 8.696], [7.882, 7.853, 7.559], [10.353, 6.924, 7.807], [10.089, 3.716, 10.364], [0.492, 0.578, 10.821], [0.081, 7.587, 9.302], [9.596, 10.259, 10.65], [7.754, 6.125, 11.38], [0.35, 6.185, 10.087], [7.291, 6.694, 8.548], [4.309, 4.074, 6.844], [5.572, 1.415, 11.776], [5.371, 10.35, 12.195], [3.362, 9.729, 8.354], [4.557, 2.524, 7.157], [8.149, 4.062, 5.547], [8.451, 0.153, 7.42], [8.473, 1.536, 8.289], [9.651, 8.805, 9.856], [4.101, 10.268, 9.724], [7.405, 5.312, 7.7], [1.503, 8.359, 9.296], [3.285, 7.091, 7.92], [7.002, 2.208, 8.358], [9.685, 7.836, 5.504], [1.06, 6.898, 15.455], [9.546, 3.974, 11.865], [8.134, 6.608, 9.88], [4.161, 3.814, 11.574], [9.095, 5.505, 12.027], [3.863, 1.739, 17.489], [1.79, 0.48, 11.765], [8.792, 0.901, 9.773], [2.769, 7.016, 17.817], [4.376, 4.826, 8.279], [2.754, 2.05, 14.133], [6.632, 4.993, 11.31], [2.064, 0.936, 15.097], [0.699, 4.669, 9.597], [0.984, 4.418, 8.035], [2.994, 0.343, 10.717], [2.147, 1.821, 12.634], [9.368, 2.627, 7.529], [4.56, 0.504, 16.646], [7.318, 6.586, 5.374], [1.026, 5.926, 5.778], [5.529, 4.662, 5.919], [0.827, 3.017, 18.367], [3.502, 6.688, 20.705], [5.989, 1.442, 22.464], [3.502, 10.187, 20.707], [6.23, 3.252, 18.414], [6.031, 6.688, 20.507], [0.784, 6.684, 20.528], [4.845, 5.091, 18.839], [5.988, 4.939, 22.461], [3.189, 1.434, 22.525], [4.721, 1.449, 18.873], [8.428, 8.436, 22.527], [0.743, 4.934, 22.484], [5.989, 8.444, 22.457], [8.758, 3.181, 20.713], [7.628, 3.144, 16.858], [6.054, 10.209, 18.252], [5.697, 0.621, 14.855], [5.043, 8.454, 18.796], [10.106, 4.916, 18.84], [4.432, 10.177, 13.501], [6.03, 10.195, 20.503], [2.04, 6.685, 22.108], [9.945, 10.188, 16.877], [1.039, 6.531, 18.54], [6.701, 6.225, 15.109], [9.876, 1.433, 21.008], [8.761, 1.349, 17.195], [7.281, 10.186, 22.092], [6.907, 2.208, 14.365], [0.785, 10.186, 20.527], [7.361, 4.934, 18.625], [5.361, 6.283, 16.612], [2.04, 3.183, 22.107], [9.113, 9.841, 12.156], [9.873, 4.932, 21.01], [7.231, 1.39, 18.618], [7.281, 6.686, 22.094], [2.04, 10.185, 22.108], [8.758, 10.184, 20.711], [6.766, 8.075, 14.652], [0.356, 6.339, 14.126], [6.033, 3.184, 20.505], [8.823, 4.835, 17.204], [2.038, 4.642, 18.214], [2.266, 3.49, 14.688], [7.281, 3.182, 22.094], [3.188, 8.435, 22.524], [4.62, 4.937, 20.988], [3.58, 5.353, 17.151], [6.283, 6.837, 18.414], [0.786, 3.179, 20.525], [3.504, 3.186, 20.709], [9.096, 8.404, 17.123], [8.74, 3.05, 14.437], [8.374, 4.935, 15.111], [4.619, 8.439, 20.986], [4.621, 1.437, 20.988], [1.437, 9.847, 12.873], [0.744, 8.436, 22.485], [8.427, 4.932, 22.525], [10.152, 8.076, 18.758], [9.874, 8.435, 21.01], [7.483, 8.706, 18.287], [9.92, 1.633, 18.834], [9.47, 1.34, 15.033], [0.745, 1.437, 22.485], [8.431, 1.432, 22.526], [7.863, 6.682, 16.905], [8.758, 6.685, 20.715], [3.187, 4.937, 22.523], [7.104, 0.102, 16.402], [1.482, 4.9, 13.819], [1.402, 8.451, 15.579], [2.305, 1.833, 17.765], [4.38, 2.14, 14.248], [7.982, 8.794, 13.348], [10.13, 3.244, 16.721], [2.459, 5.554, 12.498], [4.546, 3.191, 17.081], [5.874, 3.35, 12.589], [0.429, 10.157, 14.73], [-0.01, 6.557, 16.697], [8.32, 3.034, 12.404], [9.266, 8.726, 14.793]]}, "run_times": ["melt and quench of 2 cells with the learned potential PET-MAD, 64 runs (157 atoms): 2,881 to 5,072 s each on 4 vCPUs (AMD EPYC, Intel Xeon).", "r²SCAN relaxation, 128 runs (157 atoms): 194 to 1,286 s each on 16 vCPUs (AMD EPYC, Intel Xeon).", "HSE06 single point, 4 runs (157 atoms): 409 to 692 s each on 16 vCPUs (AMD EPYC)."]}